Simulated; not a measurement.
{"formula": "YNi", "space_group": "Pnma", "property": "relaxed structure and ground state", "method": {"name": "rVV10", "program": "VASP 6.6.1", "in_general": "The crystal is relaxed with density functional theory in VASP, a plane-wave PAW code, using rVV10, a nonlocal van der Waals functional, with spin. DFT starts from a learned potential's guess (PET-MAD or PET-OMat) where that lies near the starting structure, and from the starting structure too where the guess goes far. A few collinear magnetic orders are tried wherever a moment survives, and the relaxation keeps the starting symmetry unless such an order lowers it. All this is at 0 K, for perfectly ordered crystals, without zero-point energy, spin–orbit coupling or a Hubbard U. VASP gives the energies, forces and stresses, and our own optimiser moves the atoms and the cell, with the stress corrected for the finite cutoff."}, "structure": {"cell": {"a": 7.115, "b": 4.195, "c": 5.479}, "sites": [["Y", "4c", 0.1804, 0.25, 0.1322], ["Ni", "4c", 0.0373, 0.25, 0.627]], "relaxed_in": "rVV10", "starting_structure": "a measured one from the Crystallography Open Database", "before_relaxation": {"space_group": "Pnma", "cell": {"a": 7.156, "b": 4.124, "c": 5.515}, "sites": [["Y", "4c", 0.1798, 0.25, 0.1325], ["Ni", "4c", 0.0357, 0.25, 0.6233]]}}, "values": {"volume_Å3_per_atom": 20.44, "density_g_per_cm3": 5.99, "formation_energy_eV_per_atom": -0.46, "band_gap_eV": 0.0, "magnetic_order": "none"}, "measured": ["Measured at an unlisted temperature: a = 7.156 Å, b = 4.124 Å and c = 5.515 Å (Klepp and Parthé, Acta Crystallographica B 36, 3093, 1980; COD 2106095). The relaxed volume is 0.5% larger. In the measured cell, the relaxed fractional coordinates put every atom within 0.03 Å of its measured place."], "notes_on_the_results": {"notes": ["Relaxed YNi: space group Pnma, 8 atoms in the primitive cell, 20.44 Å³ per atom, 5.99 g/cm³", "Neighbours: Y has 7 Ni at 2.90 to 2.95 Å and 6 Y (4 at 3.59 and 2 at 3.62 Å). Ni has 2 Ni at 2.57 Å (109° apart) and 7 Y at 2.90 to 2.95 Å.", "Formation energy: −0.460 eV per atom, from hcp Y (space group P6_3/mmc) and ferromagnetic fcc Ni (space group Fm-3m).", "Magnetism: no moments. No lower state came from starting with parallel or opposed spins.", "Band gap (rVV10): none, so it is a metal. The density of states at the Fermi level, averaged over about 0.1 eV, is 0.81 per eV per atom."]}, "run_times": {"this_calculation": ["VASP, rVV10 single point, 10 runs (8 atoms): from 2.0 min (144 k-points, light settings) to 4.8 min (144 k-points, spin-polarised, light settings) on 16 vCPUs, summing to 31 min.", "The learned potential PET-OMat, finite-difference Hessian to precondition DFT's relaxation, 3 runs (8 atoms): 10 to 12 s each on 4 vCPUs, summing to 34 s.", "VASP, rVV10 relaxation, 2 runs (8 atoms): 11 min (120 k-points, 7 steps) and 22 min (280 k-points, 5 steps) on 16 vCPUs (AMD EPYC).", "VASP, rVV10 relaxation, unconverged (8 atoms, 280 k-points, 26 steps): 74 min on 16 vCPUs (AMD EPYC).", "VASP, rVV10 single point with band energies (8 atoms, 280 k-points, bands at 150 k-points): 8.0 min on 16 vCPUs (AMD EPYC).", "Together these used 39 vCPU-hours."]}}